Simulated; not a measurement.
{"guest": "Si", "face": "IrAl(110)", "about": "Si on the face and between the atoms under it. That bears on whether it gathers at the face of a growing film of IrAl, or is buried in it. The face was cut from the crystal with a = 3.01 Å, with Al and Ir outermost.", "coverage": "1 Si atom in the cell, or 2.0 on each nm²", "method": "Plane-wave PAW DFT in VASP 6.6.1, with its usual datasets at 450 eV. rev-vdW-DF2 made the structures, from the proposals of the learned potential PET-MAD. RPBE, BEEF-vdW and r²SCAN+rVV10 are single points on those, with all lengths scaled to each one's own lattice. The face is an ideal one, in a small cell with no other defect, and energies are electronic unless they say otherwise. The slab is Al24Ir24, 10.8 Å thick with its lowest 16 atoms held, in a cell of 0.51 nm² by 24.1 Å. Its k-mesh is 3×3 for structures and 5×5 for energies, which are extrapolated from a Gaussian smearing of 0.2 eV, and have a dipole correction. The slab's runs have no spin, and each state was tested for a magnet from one start in rev-vdW-DF2. Against rev-vdW-DF2's, lengths are +0.8% in RPBE, +0.5% in BEEF-vdW, -0.5% in r²SCAN+rVV10. A depth is measured from the surface that a ball of radius 4 Å traces as it rolls over the film's nuclei. An atom is on the face where that is negative, shallow down to 2.15 Å, and deep from there to 4.3 Å.", "search": "PET-MAD relaxed 87 starts of the atom, on the face and under it, and found 2 minima that leave the other atoms on their sites. DFT relaxed the lowest few of each zone, and also started in up to three shallow holes where PET-MAD has no minimum. A zone's state is the lowest that ended there. Any structure in which whole planes of the film had slid was set aside, even if lower, since these values are for the unfaulted film.", "known_errors": ["Our check against measurements, mostly quoted ones, had only lone atoms in pure metals, with no halogen and only two on a lattice site. It added the interstitials' zero-point energies. For the deepest H's energy against the enthalpy of solution in the bulk, in 14 cases (H), rev-vdW-DF2 was off by a mean 0.11 eV (24% of their mean size), and by 21% in the changes between them, which met our mark. The first figure is 42% in RPBE, 52% in BEEF-vdW and 23% in r²SCAN+rVV10. For the face's state against the deepest, beside the enthalpy of segregation, in 15 cases (C, S, Si and H), rev-vdW-DF2 was off by a mean 0.29 eV (23% of their mean size), and by 56% in the changes between them, which missed our mark. The first figure is 25% in RPBE, 25% in BEEF-vdW and 30% in r²SCAN+rVV10. Those on a lattice site were off by 0.70 eV (50%) and 0.75 eV (79%), against measurements that we had marked beforehand as weak.", "In random samples, the differences between a case's states and tops moved by a mean 0.01 eV (1% of their mean size) and at most 0.10 eV, in 174 cases, with two more k-points each way in rev-vdW-DF2. Lone atoms' formation energies then moved by a mean 0.01 eV (1% of their mean size) and at most 0.14 eV, in 171 cases. The Bader charges' grid wasn't tested.", "Our DFT code, a second code with its own datasets, differed on the energies between states and tops by a mean 0.02 eV (1% of their mean size) and at most 0.14 eV, in 122 cases, and in r²SCAN+rVV10 by a mean 0.02 eV (1% of their mean size) and at most 0.15 eV, in 122 cases. It didn't repeat the formation energies.", "On lattice sites, a larger slab moved those differences in rev-vdW-DF2 by a mean 0.11 eV (13% of their mean size) and at most 0.53 eV, in 18 cases, and the formation energies by a mean 0.09 eV (5% of their mean size) and at most 0.59 eV, in 20 cases.", "Between the atoms, a larger slab moved those differences in rev-vdW-DF2 by a mean 0.08 eV (4% of their mean size) and at most 0.37 eV, in 9 cases, and the formation energies by a mean 0.05 eV (4% of their mean size) and at most 0.20 eV, in 9 cases.", "With three times the starts, on the same potential, 1 of 119 states and 1 of 15 tops were new or over 0.05 eV lower."], "states": {"on the face": {"formation_energy_eV": {"from": "solid Si", "rev-vdW-DF2": -0.43, "RPBE": -0.41, "BEEF-vdW": -0.31, "r²SCAN+rVV10": -0.46, "range": "0.15 eV, 37% of their mean size", "signs": "agree"}, "in_rev-vdW-DF2": {"depth_Å": -2.12, "height_over_the_clean_face's_outermost_atoms_Å": 1.69, "nearest_neighbours_Å": {"Ir": [2.36, 2.36], "Al": [2.85, 2.85]}, "bader_charge_e": 0.64, "largest_move_of_a_film_atom_Å": 0.13, "strain_energy_of_the_film_without_its_guests_on_the_structures_mesh_eV": 0.28, "wavenumbers_cm-1": "132 228 323", "it_and_its_neighbours_Å": "Si 0.00 0.00 1.69; Ir 1.22 -0.86 -0.14; Ir -1.22 0.86 -0.14; Al -1.28 -1.81 -0.09; Al 1.28 1.81 -0.09"}}, "shallow": "No minimum was found that leaves the other atoms on their sites. DFT's starts there ended 3 with one of the film's atoms moved by over 1.5 Å. The lowest structure at that depth, with one of the film's atoms moved by over 1.5 Å, lies +0.45 eV from the state on the face, in rev-vdW-DF2 on the structures' mesh.", "deep": "No minimum was found that leaves the other atoms on their sites. DFT's starts there ended 2 with one of the film's atoms moved by over 1.5 Å. The lowest structure at that depth, with one of the film's atoms moved by over 1.5 Å, lies +4.23 eV from the state on the face, in rev-vdW-DF2 on the structures' mesh."}, "run_times": ["rev-vdW-DF2 single points on a crystal at several volumes in VASP, 2 runs (2 atoms): 395 s each on 16 vCPUs (AMD EPYC).", "RPBE single points on a crystal at several volumes in VASP, 2 runs (2 atoms): 23 to 24 s each on 16 vCPUs (AMD EPYC).", "BEEF-vdW single points on a crystal at several volumes in VASP, 2 runs (2 atoms): 395 to 438 s each on 16 vCPUs (AMD EPYC).", "r²SCAN+rVV10 single points on a crystal at several volumes in VASP, 2 runs (2 atoms): 107 to 367 s each on 16 vCPUs (AMD EPYC).", "a search with the learned potential PET-MAD, 3 runs (48 to 49 atoms): 19 to 124 s each on 16 vCPUs (AMD EPYC, Intel Xeon).", "rev-vdW-DF2 relaxation of a slab in VASP, with the learned potential PET-MAD choosing the steps, 8 runs (48 to 49 atoms): 194 to 1,316 s each on 16 vCPUs (AMD EPYC, Intel Xeon).", "rev-vdW-DF2 single point on a slab in VASP, with Bader's charges by critic2, 2 runs (48 to 49 atoms): 330 to 340 s each on 16 vCPUs (AMD EPYC).", "RPBE, BEEF-vdW and r²SCAN+rVV10 single points on a slab in VASP, 2 runs (48 to 49 atoms): 1,294 to 1,588 s each on 16 vCPUs (AMD EPYC).", "rev-vdW-DF2 test for spin in VASP (48 atoms): 706 s on 16 vCPUs (AMD EPYC).", "rev-vdW-DF2 test for spin, force constants of a guest, and single point without it in VASP (49 atoms): 748 s on 16 vCPUs (AMD EPYC)."]}